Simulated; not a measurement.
{"formula": "Rb2ZrAs2S6", "space_group": "P-3", "property": "lattice thermal conductivity", "of": {"temperature_K": 600}, "method": {"name": "the phonons' Boltzmann equation with three-phonon, four-phonon and isotope scattering, and wave-like tunnelling between branches, on forces from r²SCAN+rVV10", "program": "The DFT code, phono3py 4.13 and FourPhonon 1.3, with our own scripts for the force constants", "known_error": "In our tests near 300 K, some in PBEsol, crystals that were too anharmonic for this method or had imaginary modes came out at 0.3 to 4 times the measured value."}, "notes": ["The crystal is taken as perfectly ordered, and any mixing of its elements on one kind of site, as in a solid solution, would usually lower the conductivity, and greatly if their masses differ widely.", "Wavevectors q are in the reciprocal axes of the conventional cell.", "The remaining notes are on the crystal's structure and ground state.", "The gap in r²SCAN+rVV10 is typically 20 to 30% too narrow, by our tests."], "caution": "Some of these results are doubtful; see the notes after them.", "values": {"conductivity_W_per_m_K": null}, "structure": {"cell": {"a": 6.787, "c": 7.41}, "sites": [["Rb", "2d", "1/3", "2/3", 0.4084], ["Zr", "1a", 0, 0, 0], ["As", "2d", "1/3", "2/3", 0.9351], ["S", "6g", 0.1088, 0.3377, 0.7852]], "relaxed_in": "r²SCAN+rVV10", "starting_structure": "a guess, made by putting other elements into another crystal's structure, and relaxing or resizing it with learned potentials"}, "ground_state": {"method": "r²SCAN+rVV10", "program": "dft", "energy_above_hull_meV_per_atom": 0, "magnetic_order": "none"}, "notes_on_the_results": {"notes": ["The conductivity isn't settled, since at 600 K the calculated widths of its phonons are on average 8.4% of their frequencies, and we trust this perturbation theory only up to 8%. The fitted force constants give no imaginary phonon.", "The solution itself came to 0.64 W/(m K), as a mean over directions. That and the figures below may be far off, and count as no values. In our tests, crystals that were too anharmonic mostly came out at 0.4 to 0.9 times their measured conductivities, but CuI at 4 times. The force constants were fitted to the forces in 128 randomly displaced supercells, with Born charges found by perturbation theory with r²SCAN.", "By direction, the solution came to 0.77 W/(m K) in the plane of a and b, and 0.39 along c.", "The heat capacity is 1.51 MJ/(m³ K). In displacements as large as classical thermal motion's, the cubic forces are 28% of the harmonic ones. The strongest bonds set that figure, which says little of a loosely held atom. Over all the modes, most of which carry little heat, the phonons' widths are on average 8.4% of their frequencies. Four-phonon collisions make 28% of the scattering of those that carry the heat.", "Half of the heat is carried by phonons below 36 cm⁻¹, and nine tenths below 114, in a spectrum that reaches 389 and whose widest gap runs from 177 to 253. Half is carried by free paths of over 3.0 nm, in modes that hold 1.4% of the heat capacity. Half is carried by phonons that are faster than 1.8 km/s, and half by those that live longer than 1.6 ps. These medians follow whichever modes still carry the heat, so more scattering can raise them.", "By frequency, in steps of 50 cm⁻¹ from zero, the shares of the heat are 63, 25, 5, 1, 0 and 2%, with 4% above 300. By branch, counted from the lowest at each wavevector, the first 6 carry 19, 25, 19, 6, 4 and 3%, and the other 27 together 24%.", "These are the 8 modes with the largest shares of the heat on this mesh of 729 wavevectors, each with its number of equivalent wavevectors, its frequency, speed and lifetime, and their joint share: branch 3 at q = (1/9, 0, 0), ×6, 30 cm⁻¹, 4.4 km/s, 7.0 ps, 8.2%; branch 2 at q = (1/9, 0, 0), ×6, 16 cm⁻¹, 2.4 km/s, 15 ps, 5.3%; branch 1 at q = (1/9, 0, 0), ×6, 12 cm⁻¹, 1.9 km/s, 12 ps, 2.6%; branch 3 at q = (1/9, 0, 1/9), ×6, 34 cm⁻¹, 4.0 km/s, 2.9 ps, 2.3%; branch 2 at q = (1/9, 0, 1/9), ×6, 18 cm⁻¹, 2.2 km/s, 8.7 ps, 2.1%; branch 2 at q = (0, 1/9, 1/9), ×6, 20 cm⁻¹, 2.3 km/s, 7.9 ps, 2.1%; branch 1 at q = (1/9, 0, 1/9), ×6, 17 cm⁻¹, 2.0 km/s, 10 ps, 1.9%; branch 1 at q = (0, 1/9, 1/9), ×6, 18 cm⁻¹, 2.3 km/s, 7.6 ps, 1.9%. The modes nearest Γ also stand for the longer waves that the mesh misses, so their shares, and those of the lowest frequencies, depend on the mesh. The four-phonon rates are sampled at random, so the lifetime and share of a mode that is scattered mostly that way can be far off.", "It would be 26% higher without four-phonon scattering, the same with one isotope of each element, and the same by relaxation times. Tunnelling between modes gives 42% of it, or 0.27 W/(m K), which is left out of the shares of the heat above. Our own correction for the longest sound waves, which phono3py's mesh samples poorly, gives 7% of the conductivity. In grains of 100 nm, whose walls scatter every phonon, it is 0.61 W/(m K), or 95% as much. That includes 0.27 W/(m K) of tunnelling, which was calculated again with the walls' scattering added to the modes' widths. Of the heat in those grains, tunnelling aside, half is carried below 40 cm⁻¹ and nine tenths below 128, and the lowest three branches carry 59%. With tunnelling, the conductivity within such a grain is 0.72 W/(m K) along a, 0.72 along b and 0.37 along c. Tunnelling isn't calculated again for the mean values without four-phonon scattering and with one isotope of each element, but is held at 0.27 W/(m K).", "By the fitted force constants, the lowest optical mode at Γ is 53 cm⁻¹, with 46% of its kinetic energy on S and 45% on Rb; and the lowest mode of the waves that double the cell, at M, is 21 cm⁻¹, moving the atoms mostly perpendicular to c, with 49% of its kinetic energy on Rb and 37% on S. Under 40 cm⁻¹ the fit can be off by tens of cm⁻¹, and can hide a weak instability. A mode can be low because its atoms are heavy, so these shares needn't show which atom is held most loosely.", "At 600 K its phonons are strongly damped. Heat then also shifts their frequencies, which is left out, and can change the value by a third or more.", "A separate calculation of its harmonic spectrum, by frozen waves, found no imaginary mode at its own wavevectors."]}, "run_times": {"this_property": ["Drawing of randomly displaced supercells: 2 s on 4 vCPUs (AMD EPYC).", "r²SCAN+rVV10 single point, 132 runs: from 6 s (33 atoms, 2×2×2 k-mesh) to 38 s (55 atoms, 6 k-points) on 16 vCPUs (Intel Xeon), summing to 32 min.", "r²SCAN DFPT permittivity and Born charges with their ground state (11 atoms, 4×4×4 k-mesh, further k-points of its own for the field's response): 17 s on 16 vCPUs (Intel Xeon).", "phono3py and FourPhonon, phonon Boltzmann transport with three-phonon scattering and randomly sampled four-phonon processes, after a fit of force constants to given forces (11 atoms, 729 three-phonon q-points): 3.8 min on 16 vCPUs (AMD EPYC).", "Together these used 9.5 vCPU-hours."]}}